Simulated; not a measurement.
{"formula": "CdIn2S4", "space_group": "Fd-3m", "property": "Seebeck coefficient against doping and temperature", "of": {"carriers": "holes"}, "method": {"name": "Boltzmann equation at a constant relaxation time, on HSE06's bands with spin–orbit coupling, as our own script fitted them to its levels and r²SCAN's", "program": "The DFT code and BoltzTraP2 26.3.1", "known_error": "In our only tests with gaps over 1 eV in r²SCAN, on three oxides and TiCoSb, whose gaps reach 2.2 eV, it fell short of all 14 measured coefficients, typically by a third."}, "notes": ["BoltzTraP2 interpolated the bands from 150 k-points that symmetry leaves distinct, and misses further points near the edges by about 2 meV.", "Each mass is that of one parabolic band with as many holes and the same conductivity or Seebeck coefficient.", "While one sign of carrier conducts, the coefficient depends on how the relaxation time changes with energy, and not on its length. The second set of values has scattering in proportion to the density of states, which in doped crystals missed measurements by more, nearly always falling short, and sometimes had the wrong sign.", "Doping only moves the Fermi level in the static crystal's bands, which is crude at 10²¹ per cm³. Phonon drag and polarons are left out, and whether the crystal can be so doped or so heated isn't calculated.", "The remaining notes are on the crystal's structure and ground state.", "The gap in r²SCAN is typically 20 to 30% too narrow, by our tests."], "caution": "Some of these results are doubtful; see the notes after them.", "structure": {"origin_choice": 2, "cell": {"a": 10.919}, "sites": [["Cd", "8a", 0.125, 0.125, 0.125], ["In", "16d", 0.5, 0.5, 0.5], ["S", "32e", 0.2595, 0.2595, 0.2595]], "relaxed_in": "r²SCAN", "starting_structure": "a measured one from the Crystallography Open Database"}, "values": {"net_doping_per_cm3": [1e+18, 1e+19, 1e+20, 1e+21], "seebeck_coefficient_microvolt_per_K": {"300 K": [728, 530, 332, 138], "600 K": [788, 590, 391, 194], "900 K": [827, 629, 431, 234]}, "seebeck_coefficient_with_scattering_by_density_of_states_microvolt_per_K": {"300 K": [692, 493, 297, 118], "600 K": [776, 577, 380, 188], "900 K": [823, 624, 426, 232]}, "conductivity_over_relaxation_time_1e18_per_ohm_m_s": {"300 K": [0.02, 0.2, 1.9, 17], "600 K": [0.014, 0.14, 1.3, 12], "900 K": [0.011, 0.11, 1.1, 10]}, "fermi_level_below_the_valence_band_top_eV": {"300 K": [-0.17, -0.11, -0.05, 0.03], "600 K": [-0.38, -0.26, -0.14, -0.01], "900 K": [-0.61, -0.44, -0.26, -0.07]}, "conductivity_mass_in_electron_masses": {"300 K": [1.4, 1.4, 1.4, 1.7], "600 K": [2.1, 2.1, 2.1, 2.3], "900 K": [2.6, 2.6, 2.6, 2.8]}, "seebeck_mass_in_electron_masses": {"300 K": [6.2, 6.2, 6.1, 5.4], "600 K": [4.9, 4.9, 4.9, 4.6], "900 K": [4.4, 4.4, 4.4, 4.3]}, "highest_power_factor_over_relaxation_time_1e10_W_per_m_K2_s": {"300 K": 35, "600 K": 46, "900 K": 56}, "doping_at_that_power_factor_per_cm3": {"300 K": 6e+20, "600 K": 1e+21, "900 K": 1e+21}, "seebeck_coefficient_at_that_power_factor_microvolt_per_K": {"300 K": 186, "600 K": 194, "900 K": 234}, "gap_of_these_bands_eV": 2.21}, "ground_state": {"method": "r²SCAN", "program": "dft", "energy_above_hull_meV_per_atom": 0, "magnetic_order": "none"}, "notes_on_the_results": {"notes": ["The bands are r²SCAN's, corrected by a fit to HSE06's own levels at 33 k-points. Near the edges the fit misses a point that is left out of it by about 2 meV, on average.", "The bands have a gap of 2.21 eV, against a gap of 1.77 eV in r²SCAN with spin–orbit coupling.", "Within 0.3 eV of their top, the valence bands have maxima at a point near k = (0.58, 0.58, 0) (12 valleys), at L (4 valleys, 0.08 eV lower), at Γ (one valley, 0.11 eV lower), at Γ (one valley, 0.15 eV lower) and further off at other points. Here k is in the reciprocal axes of the conventional cell. Valleys with a barrier of under 15 meV between them count as one.", "The highest power factor is sought among the dopings of 10¹⁷ to 10²¹ per cm³ that give the coefficient the carriers' own sign, and leave the Fermi level within 0.5 eV of the gap. At 600 and 900 K it is still rising at one of those limits.", "The remaining notes are on the crystal's structure and ground state.", "Learned potentials relaxed some other structures of this formula and put them higher, and DFT didn't calculate them, so one may still be lower."]}, "run_times": {"this_property": ["r²SCAN+SOC single point with band energies, 5 runs (14 atoms, 3×3×3 k-mesh): from 9 s (bands at 7 k-points) to 37 s (bands at 83 k-points) on 16 vCPUs (AMD EPYC), summing to 1.7 min.", "r²SCAN+SOC single point with band energies (14 atoms, 3×3×3 k-mesh, bands at 3 k-points): 16 s on 4 vCPUs (AMD EPYC).", "Gaussian-process model of a hybrid's correction to the bands, 3 runs: 1 to 2 s each on 4 vCPUs (Intel Xeon), summing to 4 s.", "HSE06+SOC single point with band energies, 3 runs (14 atoms, 16 k-points, light settings): from 56 s (bands at 9 k-points) to 65 s (bands at 12 k-points) on 32 vCPUs (AMD EPYC), summing to 3.0 min.", "BoltzTraP2, band interpolation and Boltzmann transport (14 atoms, 15 bands, 150 irreducible k-points): 5 s on 4 vCPUs (Intel Xeon).", "BoltzTraP2, band interpolation and search for valleys (14 atoms, 15 bands, 150 irreducible k-points): 7 s on 4 vCPUs (AMD EPYC).", "Together these used 2.1 vCPU-hours."]}}